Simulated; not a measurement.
{"title": "Co-reactant's ligand exchange, on β-Si₃N₄(0001) with 6.0 NH₂ and 6.0 NH per nm²: first SiH₂(NHtBu)₂ binds at N–H and loses NHtBu as tBuNH₂; and in this step NH₃ replaces the grafted group's NHtBu with NH₂, releasing tBuNH₂", "sort": "co-reactant's ligand exchange", "process": "Steps of this sort occur in a co-reactant's half-cycle of atomic layer deposition. These molecules and this surface are one of many combinations that were calculated for comparison, and need not be a working process.", "equation": "N–SiH₂(NHtBu)* + NH₃ → N–SiH₂(NH₂)* + tBuNH₂", "notation": "A star marks what is bound to the surface. The atoms before a grafted atom count the surface's hydrogens that its ligands have taken, and it may be bonded to more. NHtBu is tert-butylamido.", "surface": "β-Si₃N₄(0001) with 6.0 NH₂ and 6.0 NH per nm², carrying the product of N–H* + SiH₂(NHtBu)₂ → N–SiH₂(NHtBu)* + tBuNH₂. Its Si atom is bonded to one NH of the face's own", "molecules": ["SiH₂(NHtBu)₂, bis(tert-butylamino)silane (BTBAS)", "NH₃, ammonia", "tBuNH₂, tert-butylamine"], "series": [{"series": "on several surfaces: first SiH₂(NHtBu)₂ binds at X–H and loses NHtBu as tBuNH₂; and in this step NH₃ replaces the grafted group's NHtBu with NH₂, releasing tBuNH₂", "what_changes": "the surface", "here": "β-Si₃N₄(0001) with 6.0 NH₂ and 6.0 NH per nm²"}, {"series": "on β-Si₃N₄(0001) with 6.0 NH₂ and 6.0 NH per nm²: first SiH₂L₂ binds at N–H and loses L as HL; and in this step NH₃ replaces the grafted group's L with NH₂, releasing HL", "what_changes": "the ligand L", "here": "NHtBu"}, {"series": "on β-Si₃N₄(0001) with 6.0 NH₂ and 6.0 NH per nm²: first SiH₂(NHtBu)₂ binds at N–H and loses NHtBu as tBuNH₂; and in this step HY replaces the grafted group's NHtBu with Y, releasing tBuNH₂", "what_changes": "the molecule HY", "here": "NH₃"}, {"series": "on β-Si₃N₄(0001) with 6.0 NH₂ and 6.0 NH per nm²: first SiH₂(NHtBu)₂ binds at N–H and loses NHtBu as tBuNH₂; and in this step NH₃ replaces the grafted group's NHtBu with NH₂, releasing tBuNH₂, with or without a helper, whose own adsorption counts in energies from the gas", "what_changes": "the helping molecule", "here": "none"}], "method": {"slab": "The slab was cut from the bulk crystal, with five atomic planes. Its lowest layers are held at the bulk's places, and their cut bonds are capped with H. Its top was annealed with the learned potential PET-MAD-S 1.6, and r²SCAN+rVV10 then chose among several forms. The cell has r²SCAN+rVV10's own lattice constants. The crystal's own narrow channels run straight through the slab, to its held back. For this record DFT relaxed all but the 60 held atoms of the slab's 176 (Si₄₆C₄H₅₆N₇₀), in a periodic cell of 13.16 by 13.16 Å at 120° (1.50 nm²) that is 27.5 Å high.", "dft": "Plane-wave PAW DFT in our DFT code, with a cutoff of 510 eV (around which the plane waves fade out), the Γ point alone, Gaussian smearing of 0.01 eV and a dipole correction. Each gas is one molecule in a box, at the same cutoff. Structures were converged on r²SCAN+rVV10's own forces, to 0.03 eV/Å unless a doubt says otherwise, by our optimiser, in which a learned potential only chooses the next point. Each energy is then a single point with a search for lower electronic states, magnetic ones included. The values in HSE06-D3(BJ), rev-vdW-DF2, RPBE and ωB97M-V are such single points on r²SCAN+rVV10's structures, and not those methods' own minima or saddles. RPBE has no dispersion term, so can put a state that dispersion binds, as it does a large adsorbed molecule, far too high.", "search": "Paths were searched with the potential PET-MAD (PET-MAD-S 1.6, learned from r²SCAN without spin), with D3(BJ) added. From 4 choices of reacting atoms it relaxed 190 poses with the bonds half made, tried to climb from 23 of them to saddles, and drove the bonds from 20 other starts, and found 33 paths, repeats included. The choices were of these sorts: at the grafted Si, with the molecule's hydrogen going straight to the NHtBu; at the grafted Si, with the molecule's proton passed on by an NH₂ bonded to one Si; at the grafted Si, with the molecule's proton passed on by an NH bonded to two Si. A second learned potential made 132 further searches for saddles and relaxed 200 poses of the adsorbed gas. 8 of the lowest paths were then tried in DFT. The record gives one that runs downhill from the gas if there is one, and otherwise the lowest, preferring those without side reactions. Each saddle has a negative curvature in DFT, and was followed down on both sides. A lower path, or another reaction altogether, may exist. Any barrier between the gas and the path's start wasn't searched for in DFT.", "clusters": "A value “on a cluster” is the slab's in ωB97M-V, plus the named method's less ωB97M-V's on C4H17N3Si, which is cut from each structure around the reacting atoms, with H on its 1 cut bonds. A gas is its own cluster. Those runs are our DFT code's, all-electron and scalar-relativistic, with the functionals in x2c-TZVPPall with added diffuse functions, and with no counterpoise correction. CCSD(T) is on restricted Hartree–Fock orbitals, with a frozen core and frozen natural orbitals, in x2c-TZVPPall, and MP2 adds the step to x2c-QZVPPall with diffuse functions, without extrapolating. Whatever the cluster leaves out, such as most of a molecule's binding by dispersion, stays the hybrid's. As a test of the cut, the change from r²SCAN+rVV10 to ωB97M-V in the barrier differs by 0.02 eV between cluster and slab, or 1% of that value.", "zero_point_terms": "They are harmonic, from the vibrations of 12 atoms at and around the reacting bonds, with all the others held. Each is for r²SCAN+rVV10's own states, and needn't suit a method whose value is between others. None is given for a value whose free molecule isn't wholly among those atoms.", "warnings": "The optimiser's points go through the program's interface for dynamics, which can warn of a trajectory's energy whenever the search jumps to an unrelated structure. A real change of electronic state at a given structure shows against its single point, and is then listed as a doubt."}, "known_errors": ["This sort of step missed our check against measurements. Against 4 measured apparent activation energies, of silanes with silica's OH and of water with Al–CH₃, with zero-point terms added, r²SCAN+rVV10 was off by 0.27 eV on average (31% of their mean size), and too low in 2. On the same structures the error was 0.26 eV (30%) in HSE06-D3(BJ), 0.28 eV (33%) in rev-vdW-DF2, 0.48 eV (56%) in RPBE. Of 5 differences over 0.3 eV between those cases, r²SCAN+rVV10 had the right sign in 3, and was off by 0.45 eV (55%) on average. One reference was measured in supercritical CO₂, and one is our slope through two measured rates. No barrier of a metal precursor, or on a nitride, was checked. As a rough test of energies, one molecule's ligand exchanges in r²SCAN+rVV10 released this share of a whole cycle's measured heat, which includes the film's condensation: 72% for Al₂O₃.", "In 97 random steps of this kind, searched with one potential, a second search with twice the tries found a path more than 0.1 eV lower, or one with no barrier, in 16, where barriers averaged 0.9 eV. Three slower ones hadn't ended, and neither search can find a mechanism that wasn't among its routes.", "On our structures, mostly of non-metals, VASP's single points repeated 133 of r²SCAN+rVV10's barriers to 0.008 eV on average (1% of their mean size), and 159 reaction energies to 0.012 eV (1%). A finer k-mesh moved such values by under 0.01 eV on average (under 1%), and by 0.17 eV at most.", "Energies are electronic ones, extrapolated to no smearing, with no zero-point, thermal or entropy terms and no spin–orbit coupling. They hold for this slab and coverage, and the slab's size wasn't varied for this case."], "reacting_bonds": {"site_and_mechanism": "at the grafted Si, with the molecule's hydrogen going straight to the NHtBu", "bonds_to_form": ["H178–N166", "Si159–N177"], "bonds_to_break": ["N177–H178"], "bonds_free_to_break_or_stay": ["Si159–N166"]}, "outcome": "One saddle was found on the path.", "values": [{"quantity": "barrier", "definition": "The energy of the saddle less that of the adsorbed complex. The path itself starts 0.34 eV above the latter, and no barrier between those two was calculated.", "eV": {"r²SCAN+rVV10": 1.4, "CCSD(T) on a cluster": 1.59, "HSE06-D3(BJ)": 1.46, "rev-vdW-DF2": 1.38, "RPBE": 1.42, "ωB97M-V": 1.56}, "agreement": "The slab's 4 methods with dispersion span 0.18 eV, or 13% of r²SCAN+rVV10's value.", "zero_point_term_to_add_eV": {"r²SCAN+rVV10": -0.07}}, {"quantity": "saddle's energy from the gas", "definition": "The energy of the saddle less that of the reactants apart. It's negative where the saddle lies below the gas's level.", "eV": {"r²SCAN+rVV10": 1.02, "CCSD(T) on a cluster": 1.23, "HSE06-D3(BJ)": 1.07, "rev-vdW-DF2": 1.03, "RPBE": 1.48, "ωB97M-V": 1.2}, "agreement": "The slab's 4 methods with dispersion agree on the sign, and span 0.18 eV, or 18% of r²SCAN+rVV10's value. RPBE, without dispersion, has the same sign as r²SCAN+rVV10.", "zero_point_term_to_add_eV": {"r²SCAN+rVV10": 0.01}}, {"quantity": "reverse barrier", "definition": "The energy of the saddle less that of the path's end.", "eV": {"r²SCAN+rVV10": 1.49, "CCSD(T) on a cluster": 1.66, "HSE06-D3(BJ)": 1.54, "rev-vdW-DF2": 1.46, "RPBE": 1.64, "ωB97M-V": 1.64}, "agreement": "The slab's 4 methods with dispersion span 0.18 eV, or 12% of r²SCAN+rVV10's value.", "zero_point_term_to_add_eV": {"r²SCAN+rVV10": -0.09}}, {"quantity": "largest rise", "definition": "Each method's own largest rise from one state to a later one, between the reactants and the products, among the states that it calculated. In r²SCAN+rVV10 it's from the adsorbed complex to the saddle.", "eV": {"r²SCAN+rVV10": 1.4, "CCSD(T) on a cluster": 1.59, "HSE06-D3(BJ)": 1.46, "rev-vdW-DF2": 1.38, "RPBE": 1.48, "ωB97M-V": 1.56}, "agreement": "The slab's 4 methods with dispersion span 0.18 eV, or 13% of r²SCAN+rVV10's value.", "zero_point_term_to_add_eV": {"r²SCAN+rVV10": -0.07}}, {"quantity": "adsorption energy", "definition": "The energy of the adsorbed complex less that of the reactants apart. It's negative where the gas binds, before it reacts. Only places near the reacting sites were searched.", "eV": {"r²SCAN+rVV10": -0.37, "CCSD(T) on a cluster": -0.35, "HSE06-D3(BJ)": -0.38, "rev-vdW-DF2": -0.35, "RPBE": 0.06, "ωB97M-V": -0.36}, "agreement": "The slab's 4 methods with dispersion agree on the sign, and span 0.03 eV, or 8% of r²SCAN+rVV10's value. RPBE, without dispersion, has the opposite sign to r²SCAN+rVV10.", "zero_point_term_to_add_eV": {"r²SCAN+rVV10": 0.07}}, {"quantity": "reaction energy", "definition": "The energy of the products apart less that of the reactants apart. It's negative where the step releases energy. The surface after was relaxed from this path's end, and may not be in its lowest form.", "eV": {"r²SCAN+rVV10": 0.09, "CCSD(T) on a cluster": 0.14, "HSE06-D3(BJ)": 0.11, "rev-vdW-DF2": 0.08, "RPBE": -0.21, "ωB97M-V": 0.12}, "agreement": "The slab's 4 methods with dispersion agree on the sign, and span 0.04 eV. RPBE, without dispersion, has the opposite sign to r²SCAN+rVV10."}, {"quantity": "reaction energy before anything leaves", "definition": "The energy of the path's end less that of the reactants apart.", "eV": {"r²SCAN+rVV10": -0.47, "CCSD(T) on a cluster": -0.43, "HSE06-D3(BJ)": -0.47, "rev-vdW-DF2": -0.43, "RPBE": -0.16, "ωB97M-V": -0.44}, "agreement": "The slab's 4 methods with dispersion agree on the sign, and span 0.04 eV, or 9% of r²SCAN+rVV10's value. RPBE, without dispersion, has the same sign as r²SCAN+rVV10.", "zero_point_term_to_add_eV": {"r²SCAN+rVV10": 0.09}}, {"quantity": "desorption energy of what leaves", "definition": "The energy of the products apart less that of the path's end. It includes the surface's relaxation afterwards, and no barrier to it was searched for.", "eV": {"r²SCAN+rVV10": 0.56, "CCSD(T) on a cluster": 0.56, "HSE06-D3(BJ)": 0.58, "rev-vdW-DF2": 0.52, "RPBE": -0.05, "ωB97M-V": 0.56}, "agreement": "The slab's 4 methods with dispersion agree on the sign, and span 0.06 eV, or 11% of r²SCAN+rVV10's value. RPBE, without dispersion, has the opposite sign to r²SCAN+rVV10."}], "rate_constants": {"about": "log₁₀ of rates in s⁻¹ over one saddle at one site, by harmonic transition-state theory. Each takes its method's energies, and r²SCAN+rVV10's quantum vibrations of the atoms that the zero-point terms cover, with those under 50 cm⁻¹ raised to that. The spread is that of the methods with dispersion. It isn't the whole error, since tunnelling, other paths, anharmonic motion and the other atoms' entropy are left out. None is given where a barrier is too low for the theory, or from a molecule that the method binds by under 3kT. They haven't been checked against measurements, and aren't rates of growth or etching.", "tables": [{"of": "From the gas over the saddle. It's for a free site and an ideal gas at 1 Torr, and holds while adsorbed molecules mostly desorb again. None is given where they would mostly fill the site.", "rates": [{"celsius": 100, "log10_per_second": {"r²SCAN+rVV10": -11.9, "CCSD(T) on a cluster": -14.7, "HSE06-D3(BJ)": -12.5, "rev-vdW-DF2": -11.9, "RPBE": -18.1, "ωB97M-V": -14.3}, "spread_in_decades": 2.8}, {"celsius": 200, "log10_per_second": {"r²SCAN+rVV10": -9.0, "CCSD(T) on a cluster": -11.2, "HSE06-D3(BJ)": -9.5, "rev-vdW-DF2": -9.1, "RPBE": -13.9, "ωB97M-V": -11.0}, "spread_in_decades": 2.2}, {"celsius": 300, "log10_per_second": {"r²SCAN+rVV10": -7.2, "CCSD(T) on a cluster": -9.0, "HSE06-D3(BJ)": -7.6, "rev-vdW-DF2": -7.2, "RPBE": -11.2, "ωB97M-V": -8.7}, "spread_in_decades": 1.8}, {"celsius": 400, "log10_per_second": {"r²SCAN+rVV10": -5.8, "CCSD(T) on a cluster": -7.4, "HSE06-D3(BJ)": -6.2, "rev-vdW-DF2": -5.8, "RPBE": -9.3, "ωB97M-V": -7.2}, "spread_in_decades": 1.6}]}, {"of": "From the adsorbed complex over the saddle. The molecule can desorb instead, so this doesn't rank gases by how readily they react.", "rates": [{"celsius": 100, "log10_per_second": {"r²SCAN+rVV10": -6.3, "CCSD(T) on a cluster": -8.9, "HSE06-D3(BJ)": -7.1, "rev-vdW-DF2": -6.1, "RPBE": null, "ωB97M-V": -8.6}, "spread_in_decades": 2.8}, {"celsius": 200, "log10_per_second": {"r²SCAN+rVV10": -2.6, "CCSD(T) on a cluster": -4.6, "HSE06-D3(BJ)": -3.2, "rev-vdW-DF2": -2.4, "RPBE": null, "ωB97M-V": -4.4}, "spread_in_decades": 2.2}, {"celsius": 300, "log10_per_second": {"r²SCAN+rVV10": -0.2, "CCSD(T) on a cluster": -1.9, "HSE06-D3(BJ)": -0.7, "rev-vdW-DF2": -0.1, "RPBE": null, "ωB97M-V": -1.7}, "spread_in_decades": 1.8}, {"celsius": 400, "log10_per_second": {"r²SCAN+rVV10": 1.5, "CCSD(T) on a cluster": 0.1, "HSE06-D3(BJ)": 1.0, "rev-vdW-DF2": 1.6, "RPBE": null, "ωB97M-V": 0.2}, "spread_in_decades": 1.5}]}, {"of": "Backwards from the path's end over the saddle. The molecule can desorb instead, so this doesn't rank gases by how readily they react.", "rates": [{"celsius": 100, "log10_per_second": {"r²SCAN+rVV10": -7.0, "CCSD(T) on a cluster": -9.2, "HSE06-D3(BJ)": -7.6, "rev-vdW-DF2": -6.6, "RPBE": null, "ωB97M-V": -9.0}, "spread_in_decades": 2.6}, {"celsius": 200, "log10_per_second": {"r²SCAN+rVV10": -3.0, "CCSD(T) on a cluster": -4.8, "HSE06-D3(BJ)": -3.5, "rev-vdW-DF2": -2.7, "RPBE": null, "ωB97M-V": -4.6}, "spread_in_decades": 2.1}, {"celsius": 300, "log10_per_second": {"r²SCAN+rVV10": -0.4, "CCSD(T) on a cluster": -1.9, "HSE06-D3(BJ)": -0.8, "rev-vdW-DF2": -0.2, "RPBE": null, "ωB97M-V": -1.8}, "spread_in_decades": 1.7}, {"celsius": 400, "log10_per_second": {"r²SCAN+rVV10": 1.4, "CCSD(T) on a cluster": 0.2, "HSE06-D3(BJ)": 1.0, "rev-vdW-DF2": 1.6, "RPBE": null, "ωB97M-V": 0.2}, "spread_in_decades": 1.4}]}]}, "notes": ["A separate search over sites and conformers found no product of this equation alone that lies more than 0.05 eV below this path's."], "states": {"about": "All of these are r²SCAN+rVV10's, unless a key names another method. An atom's number is its place in the cell, and a bonded neighbour is any atom within about 1.3 times the sum of the covalent radii, which at a saddle can be a mere contact. Energies count from the surface before the step, with any arriving gas far away. An imaginary wavenumber is from DFT's curvature along a direction that the optimiser's model gave, so its size is a lower limit. Stiff vibrations are the harmonic ones above 1300 cm⁻¹, of the atoms around the reacting bonds alone. A slab's gap and edges are those of the whole thin slab at its k-points, surface states and underside included, so they aren't the material's own. Where a molecule has no bound empty level, its LUMO is a state of its box. The dipole is the whole cell's, and is positive where its positive end is on top.", "in_order": [{"state": "the surface before the step", "is": "a minimum", "lengths_Å": {"Si159–N166": 1.73}, "stiff_vibrations_per_cm": [1378, 2144, 2181, 3398, 3510], "bonded_neighbours_Å": {"Si159": "H160 1.49, H161 1.49, N134 1.70, N166 1.73", "N166": "H176 1.01, C163 1.48, Si159 1.73"}, "bader_charges_e": {"Si159": 3.03, "N166": -1.52}, "gap_eV": {"r²SCAN+rVV10": 3.76, "HSE06-D3(BJ)": 4.21}, "band_edges_from_the_vacuum_eV": {"r²SCAN+rVV10": {"highest_filled": -4.31, "lowest_empty": -0.55}, "HSE06-D3(BJ)": {"highest_filled": -4.9, "lowest_empty": -0.7}}, "dipole_e_Å": 0.71}, {"state": "the arriving gas", "is": "a molecule of NH₃", "lengths_Å": {"N177–H178": 1.01}, "stiff_vibrations_per_cm": [1669, 1671, 3472, 3592, 3593], "bonded_neighbours_Å": {"N177": "H179 1.01, H178 1.01, H180 1.01", "H178": "N177 1.01"}, "bader_charges_e": {"N177": -1.05, "H178": 0.35}, "homo_lumo_gap_eV": {"r²SCAN+rVV10": 6.23, "HSE06-D3(BJ)": 6.76}}, {"state": "the adsorbed complex", "is": "a minimum off the path, the lowest that was found with the gas whole, which may lie at another site", "energy_eV": -0.37, "lengths_Å": {"N177–H178": 1.01, "N177–H157": 2.19, "H179–N142": 2.32}, "bonded_neighbours_Å": {"N142": "H146 1.01, H148 1.02, Si89 1.74", "H157": "N151 1.02", "N177": "H180 1.01, H178 1.01, H179 1.02", "H178": "N177 1.01", "H179": "N177 1.02"}, "bader_charges_e": {"N142": -1.57, "H157": 0.41, "N177": -1.09, "H178": 0.36, "H179": 0.39, "sum over the atoms from the gas": 0.01}, "gap_eV": {"r²SCAN+rVV10": 3.79, "HSE06-D3(BJ)": 4.26}, "dipole_e_Å": 0.59}, {"state": "the path's start", "is": "a minimum", "energy_eV": -0.04, "lengths_Å": {"H178–N166": 2.4, "Si159–N177": 3.17, "N177–H178": 1.02, "Si159–N166": 1.74}}, {"state": "the saddle", "is": "a saddle", "energy_eV": 1.02, "lengths_Å": {"H178–N166": 1.24, "Si159–N177": 2.02, "N177–H178": 1.36, "Si159–N166": 1.91}, "angles_deg": {"N177–H178–N166": 134, "Si159–N166–H178": 79, "H178–N177–Si159": 72, "N166–Si159–N177": 75}, "imaginary_wavenumber_per_cm": 1226, "bonded_neighbours_Å": {"Si159": "H161 1.50, H160 1.53, N134 1.73, N166 1.91, N177 2.02", "N166": "H176 1.02, H178 1.24, C163 1.49, Si159 1.91", "N177": "H179 1.01, H180 1.01, Si159 2.02", "H178": "N166 1.24"}, "bader_charges_e": {"Si159": 3.03, "N166": -1.39, "N177": -1.38, "H178": 0.5}, "gap_eV": {"r²SCAN+rVV10": 3.71, "HSE06-D3(BJ)": 4.18}, "dipole_e_Å": 0.73}, {"state": "the path's end", "is": "a minimum", "energy_eV": -0.47, "lengths_Å": {"H178–N166": 1.02, "Si159–N177": 1.71, "N177–H178": 3.63, "Si159–N166": 4.17}, "bonded_neighbours_Å": {"Si159": "H161 1.49, H160 1.49, N177 1.71, N134 1.72", "N166": "H178 1.02, H176 1.02, C163 1.47", "N177": "H179 1.01, H180 1.02, Si159 1.71", "H178": "N166 1.02"}, "bader_charges_e": {"Si159": 3.04, "N166": -1.07, "N177": -1.64, "H178": 0.34}, "gap_eV": {"r²SCAN+rVV10": 3.79, "HSE06-D3(BJ)": 4.3}, "dipole_e_Å": 0.5}, {"state": "the surface after the step", "is": "a minimum", "lengths_Å": {"Si159–N177": 1.72}, "stiff_vibrations_per_cm": [1575, 2205, 2213, 3410, 3526, 3640], "bonded_neighbours_Å": {"Si159": "H161 1.48, H160 1.49, N134 1.72, N177 1.72", "N177": "H179 1.01, H180 1.01, Si159 1.72"}, "bader_charges_e": {"Si159": 3.04, "N177": -1.59}, "gap_eV": {"r²SCAN+rVV10": 3.91, "HSE06-D3(BJ)": 4.41}, "band_edges_from_the_vacuum_eV": {"r²SCAN+rVV10": {"highest_filled": -4.64, "lowest_empty": -0.72}, "HSE06-D3(BJ)": {"highest_filled": -5.23, "lowest_empty": -0.82}}, "dipole_e_Å": 0.44}, {"state": "the leaving gas", "is": "a molecule of C₄H₁₁N", "lengths_Å": {"H178–N166": 1.02}, "stiff_vibrations_per_cm": [1645, 3458, 3540], "bonded_neighbours_Å": {"N166": "H176 1.02, H178 1.02, C163 1.47", "H178": "N166 1.02"}, "bader_charges_e": {"N166": -1.03, "H178": 0.33}, "homo_lumo_gap_eV": {"r²SCAN+rVV10": 5.48, "HSE06-D3(BJ)": 5.94}}]}, "structures": {"about": "Positions in Å of the reacting groups and the atoms that hold them, with the vacuum along +z. The slab is periodic in its plane, so two bonded atoms may be printed a cell apart. The minima and saddles are r²SCAN+rVV10's.", "the path's start": "N134 2.02 9.06 14.52; Si159 1.94 9.81 16.07; H160 2.53 11.17 15.94; H161 2.74 9.13 17.11; C162 0.20 9.41 18.99; C163 -0.19 10.42 17.91; C164 0.42 11.79 18.25; C165 -1.71 10.54 17.83; N166 0.28 9.92 16.60; H167 -0.11 9.78 19.97; H168 -0.29 8.45 18.81; H169 1.28 9.25 19.01; H170 0.15 12.53 17.48; H171 0.05 12.15 19.21; H172 1.50 11.74 18.30; H173 -2.12 10.90 18.78; H174 -2.15 9.57 17.61; H175 -2.00 11.24 17.04; H176 -0.29 10.34 15.86; N177 1.19 6.83 16.83; H178 0.47 7.55 16.88; H179 1.18 6.34 17.72; H180 0.91 6.17 16.10", "the saddle": "N134 1.99 8.97 14.46; Si159 1.85 9.46 16.12; H160 2.28 10.91 15.90; H161 2.83 9.18 17.22; C162 0.20 9.65 19.12; C163 -0.24 10.58 17.99; C164 0.46 11.94 18.13; C165 -1.75 10.78 18.03; N166 0.10 9.94 16.69; H167 -0.05 10.10 20.08; H168 -0.30 8.69 19.05; H169 1.28 9.48 19.09; H170 0.14 12.62 17.35; H171 0.22 12.39 19.09; H172 1.55 11.82 18.06; H173 -2.05 11.24 18.97; H174 -2.26 9.82 17.94; H175 -2.08 11.42 17.21; H176 -0.37 10.46 15.94; N177 0.94 7.71 16.55; H178 0.02 8.70 16.69; H179 1.25 7.24 17.40; H180 0.81 7.01 15.83", "the path's end": "N134 2.02 8.94 14.43; Si159 1.94 9.38 16.09; H160 2.31 10.82 16.17; H161 2.94 8.54 16.82; C162 -2.30 11.07 18.88; C163 -1.90 12.00 17.74; C164 -0.53 12.61 18.02; C165 -2.94 13.12 17.59; N166 -1.78 11.19 16.52; H167 -2.41 11.62 19.82; H168 -3.25 10.58 18.66; H169 -1.54 10.29 19.02; H170 -0.26 13.33 17.24; H171 -0.54 13.15 18.97; H172 0.23 11.84 18.07; H173 -2.99 13.74 18.49; H174 -3.93 12.70 17.42; H175 -2.68 13.76 16.75; H176 -1.45 11.75 15.74; N177 0.47 9.19 16.94; H178 -2.69 10.82 16.24; H179 0.21 8.29 17.32; H180 -0.34 9.79 16.78"}, "run_times": ["search for the lowest product with the learned potential PET-MAD and D3(BJ), 2 runs (180 to 192 atoms): 1,053 to 1,278 s each on 16 vCPUs (AMD EPYC).", "first guesses at the step's saddles with the learned potential PET-MAD and D3(BJ), 2 runs (180 to 192 atoms): 694 to 696 s each on 16 vCPUs (AMD EPYC, Intel Xeon).", "relaxations with a learned potential, and not DFT, 3 runs (164 to 180 atoms): 51 to 66 s each on one shared H100.", "checks of the proposed structures with the learned potential PET-MAD and D3(BJ), 3 runs (180 to 192 atoms): 81 to 414 s each on 8 vCPUs (AMD EPYC, Intel Xeon).", "r²SCAN+rVV10 relaxation in our DFT code, with the learned potential PET-MAD choosing the steps, 15 runs (159 to 180 atoms): 34 to 99 s each on 16 vCPUs (AMD EPYC).", "r²SCAN+rVV10 single point in our DFT code, with a search for lower electronic states, 18 runs (159 to 180 atoms): 48 to 98 s each on 16 vCPUs (AMD EPYC, Intel Xeon).", "r²SCAN+rVV10 relaxation of a molecule in our DFT code, with the learned potential PET-MAD choosing the steps (33 atoms): 34 s on 16 vCPUs (AMD EPYC).", "r²SCAN+rVV10 single point of a molecule in our DFT code, with a search for lower electronic states (33 atoms): 30 s on 16 vCPUs (AMD EPYC).", "search for the step's paths with the learned potential PET-MAD and D3(BJ) (180 atoms): 5,740 s on 16 vCPUs (Intel Xeon).", "searches for saddles and their ends with a learned potential, and not DFT, 3 runs (180 atoms): 12 to 411 s each on one shared H100.", "turning groups about their bonds, with no energies: 3 s on 4 vCPUs (AMD EPYC).", "r²SCAN+rVV10 relaxation of a molecule in our DFT code, with the learned potential PET-MAD choosing the steps, 3 runs (4 to 16 atoms): 14 to 43 s each on 8 vCPUs (AMD EPYC).", "r²SCAN+rVV10 single point of a molecule in our DFT code, with a search for lower electronic states, 3 runs (4 to 16 atoms): 14 to 44 s each on 8 vCPUs (AMD EPYC).", "r²SCAN+rVV10 search for saddles and their ends in our DFT code, with the learned potential PET-MAD choosing the steps (180 atoms): 1,755 s on 16 vCPUs (AMD EPYC).", "rev-vdW-DF2 single point of a molecule in our DFT code, with a search for lower electronic states, 2 runs (4 to 16 atoms): 11 to 20 s each on 8 vCPUs (AMD EPYC).", "RPBE single point of a molecule in our DFT code, with a search for lower electronic states, 2 runs (4 to 16 atoms): 7 to 10 s each on 8 vCPUs (AMD EPYC).", "HSE06-D3(BJ) single point of a molecule in our DFT code, with a search for lower electronic states, 2 runs (4 to 16 atoms): 15 to 38 s each on 8 vCPUs (AMD EPYC, Intel Xeon).", "ωB97M-V single point of a molecule in our DFT code, with a search for lower electronic states, 2 runs (4 to 16 atoms): 38 to 103 s each on 8 vCPUs (AMD EPYC, Intel Xeon).", "rev-vdW-DF2 single point in our DFT code, with a search for lower electronic states (176 atoms): 65 s on 16 vCPUs (AMD EPYC).", "RPBE single point in our DFT code, with a search for lower electronic states (176 atoms): 34 s on 16 vCPUs (AMD EPYC).", "HSE06-D3(BJ) single point in our DFT code, with a search for lower electronic states (176 atoms): 14 s on one H200.", "ωB97M-V single point in our DFT code, with a search for lower electronic states (176 atoms): 25 s on one H200.", "rev-vdW-DF2 single points on 4 structures in our DFT code, with a search for lower electronic states (180 atoms): 226 s on 16 vCPUs (AMD EPYC).", "RPBE single points on 4 structures in our DFT code, with a search for lower electronic states (180 atoms): 156 s on 16 vCPUs (AMD EPYC).", "HSE06-D3(BJ) single points on 4 structures in our DFT code, with a search for lower electronic states (180 atoms): 54 s on one H200.", "ωB97M-V single points on 4 structures in our DFT code, with a search for lower electronic states (180 atoms): 96 s on one H200.", "r²SCAN+rVV10 force constants by finite differences in our DFT code, 5 runs (164 to 180 atoms): 499 to 611 s each on 16 vCPUs (AMD EPYC).", "r²SCAN+rVV10 force constants by finite differences in our DFT code, 2 runs (4 to 16 atoms): 47 to 124 s each on 8 vCPUs (AMD EPYC, Intel Xeon).", "single points of a molecule or a capped cluster in HSE06-D3(BJ), ωB97M-V, r²SCAN+rVV10, in a triple-zeta basis, in our DFT code, 7 runs (4 to 25 atoms): 4 to 20 s each on 8 vCPUs (AMD EPYC, Intel Xeon).", "CCSD(T) of a molecule or a capped cluster in a triple-zeta basis, with MP2 in a quadruple-zeta one, in our DFT code, 4 runs (21 to 25 atoms): 68 to 192 s each on 16 vCPUs (AMD EPYC).", "CCSD(T) of a molecule or a capped cluster in a triple-zeta basis, with MP2 in a quadruple-zeta one, in our DFT code, 3 runs (4 to 16 atoms): 5 to 52 s each on 8 vCPUs (AMD EPYC)."]}